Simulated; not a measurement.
{"reaction": "FeCpMe(CO)2 → FeCpMe(CO) + CO", "what": "Loss of CO from dicarbonyl(cyclopentadienyl)(methyl)iron as a neutral molecule, in the gas", "ligands": {"Cp": "cyclopentadienyl", "Me": "methyl", "CO": "carbonyl"}, "about": "Each species is calculated as one uncharged molecule in vacuum, in its lowest form found, whatever its form in a real solid, liquid or vapour. Molecules are chosen to fill series, and some have never been made.", "series": ["Loss of CO from FeCp(CO)2Z as a neutral molecule, in the gas"], "method": {"program": "The DFT code, in Gaussian basis sets, with all electrons and scalar relativity (X2C).", "structures": "Shapes, conformers and spins were searched with the learned potential OrbMol-v2. The lowest few of each spin were then relaxed in PBE0-D3(BJ), which also gave the harmonic vibrations. That used x2c-TZVPPall on C and H, and the energies' basis on other atoms.", "energies": "Single points on those structures, each with a search for lower electronic states, in x2c-TZVPPall (quadruple zeta from K on) with added diffuse functions, and with no counterpoise correction. Open shells are unrestricted, and so is a singlet where that lowers it. Each species has the spin that is lowest in ωB97M-V, which is the main method. ωB97M(2) is a double hybrid. Its second-order term can fail badly for a partly filled d shell, above all in the first row.", "CCSD(T)": "On restricted Hartree–Fock orbitals, in x2c-TZVPPall, plus MP2's change on going to x2c-QZVPPall with added diffuse functions. Hf to Hg instead have cc-pwCVTZ-PP and cc-pwCVQZ-PP, with core potentials. The valence is correlated, with any shells just under it, and the rest is frozen. It isn't extrapolated to a complete basis.", "thermal_terms": "An ideal gas at 1 bar, of rigid rotors with PBE0-D3(BJ)'s unscaled harmonic vibrations. The entropy of modes under about 100 cm⁻¹ is damped by Grimme's formula. Only one conformer counts, so entropies and free energies of floppy molecules are rough. All the methods share these terms, and the spin–orbit shift.", "charges_and_bond_orders": "Intrinsic charges and spin populations come from the DFT code's own form of intrinsic atomic orbitals, and bond orders are Wiberg–Mayer indices in similar orbitals.", "spin_orbit_coupling": "Only degenerate radicals' first-order lowering is counted, from their PBE0 orbitals, or for a free atom from the DFT code's built-in PBE atom."}, "check_against_measurements": "On 25 measured binding enthalpies of neutral ligands (mostly CO on transition metals, and amines and ethers on group 13), ωB97M-V is off by a mean of 13 kJ/mol (12%), and misses the marks that were set beforehand. Its changes between like molecules are 52% off, and 23 of the 27 clear ones have the right sign. The other methods' mean errors are PBE0-D3(BJ) 14% (a miss), r²SCAN-D4 17% (a miss), ωB97M(2) 27% (a miss), CCSD(T) 9.9% on 18. CCSD(T)'s leaves out 2 cases with a free Cu atom or opposed spins, withheld by a rule made after this check showed that such values can be far off.", "check_of_the_search": "Of 139 random reactions that were searched again, with 2.5 times the effort and other random starts, 0 of 263 species and 2 of 32 saddles came out over 4 kJ/mol lower. The largest fall in a barrier was 41 kJ/mol (13%). The reaction enthalpies moved by a mean of 0.1 kJ/mol (0.04%). That leaves out 1 whose repeat hadn't ended.", "doubts": ["Some of these results are doubtful; see the notes after them."], "products_less_reactants": {"enthalpy_at_298_K_kJ_per_mol": {"ωB97M-V": 110.9, "PBE0-D3(BJ)": 130.7, "r²SCAN-D4": 182.3, "ωB97M(2)": 282.5, "CCSD(T)": 171.1}, "agreement": "The 5 values agree on its sign. They span 172 kJ/mol, or 155% of ωB97M-V's.", "its_parts_kJ_per_mol": {"ωB97M-V electronic energy": 123.4, "spin–orbit shift": 0.0, "PBE0-D3(BJ) zero-point energy": -18.2, "heating to 298 K": 5.7}, "PBE0-D3(BJ)_entropy_at_298_K_J_per_mol_K": 185, "ωB97M-V_Gibbs_energy_at_1_bar_kJ_per_mol": {"298 K": 56, "500 K": 18, "700 K": -19}, "D3(BJ)_dispersion's_part_of_PBE0's_value_kJ_per_mol": 13.1}, "the_broken_bond_in_PBE0-D3(BJ)": {"ligand": "CO", "distances_Å": {"Fe–C": 1.739}, "bond_order": 0.96, "relaxed_force_constant_N_per_m": 341, "ligand's_intrinsic_charge_e": -0.07, "ligand's_Bader_charge_e": -0.17, "electronic_energy_to_part_the_unrelaxed_fragments_kJ_per_mol": 185, "their_relaxation_afterwards_kJ_per_mol": {"the rest": -40, "the ligand": -2}}, "ceilings_on_the_rate": {"method": "A rough ceiling, as no path was searched: the equilibrium constant, times the rate at which the two products would rejoin if every collision of hard spheres 5 Å across did so, and at most kT/h. A barrier to rejoining, a change of spin or the need to line up makes the real rate lower, perhaps by powers of ten. It's the forward rate alone, in the high-pressure limit, so a small molecule at a reactor's pressure can be far slower, and a surface far faster. The rates aren't checked against measurements, and an error of 10 kJ/mol changes one 8-fold at 300 °C. The methods share their entropies, whose error can be tenfold too, and isn't in the spread.", "200 °C": {"log10_of_the_rate_per_s": {"ωB97M-V": 7.3, "PBE0-D3(BJ)": 5.2, "r²SCAN-D4": -0.5, "ωB97M(2)": -11.6, "CCSD(T)": 0.7}, "spread_across_methods_in_powers_of_ten": 18.9, "in_ωB97M-V": {"set_by": "the products' parting", "ΔH_kJ_per_mol": 111, "log10_of_the_prefactor_of_exp(−ΔH/RT)_per_s": 19.6}}, "300 °C": {"log10_of_the_rate_per_s": {"ωB97M-V": 9.4, "PBE0-D3(BJ)": 7.6, "r²SCAN-D4": 2.9, "ωB97M(2)": -6.2, "CCSD(T)": 4.0}, "spread_across_methods_in_powers_of_ten": 15.6, "in_ωB97M-V": {"set_by": "the products' parting", "ΔH_kJ_per_mol": 111, "log10_of_the_prefactor_of_exp(−ΔH/RT)_per_s": 19.6}}, "400 °C": {"log10_of_the_rate_per_s": {"ωB97M-V": 10.9, "PBE0-D3(BJ)": 9.4, "r²SCAN-D4": 5.4, "ωB97M(2)": -2.4, "CCSD(T)": 6.2}, "spread_across_methods_in_powers_of_ten": 13.3, "in_ωB97M-V": {"set_by": "the products' parting", "ΔH_kJ_per_mol": 110, "log10_of_the_prefactor_of_exp(−ΔH/RT)_per_s": 19.5}}}, "species": [{"species": "FeCpMe(CO)2", "name": "dicarbonyl(cyclopentadienyl)(methyl)iron", "formula": "C8H8FeO2", "spin": "singlet", "spins_tried": ["singlet", "triplet", "quintet"], "starts_relaxed": {"by the learned potential": 38, "by DFT, until clearly higher": 4}, "in_PBE0-D3(BJ)": {"bonds_to_the_centre": [{"ligand": "Cp", "count": 1, "binds": "by 5 of its 5 possible donor atoms", "distances_Å": {"Fe–C": [2.091, 2.092, 2.093, 2.094, 2.1]}, "sum_of_those_bonds'_orders": 1.23, "ligand's_intrinsic_charge_e": -0.29}, {"ligand": "Me", "count": 1, "distances_Å": {"Fe–C": 2.028}, "bond_order": 0.66, "relaxed_force_constant_N_per_m": 183, "ligand's_intrinsic_charge_e": -0.26}, {"ligand": "CO", "count": 2, "distances_Å": {"Fe–C": 1.739}, "bond_order": 0.96, "relaxed_force_constant_N_per_m": 341, "ligand's_intrinsic_charge_e": -0.07}], "angles_degrees": {"C–Fe–C": [86, 94], "C–Fe–Cp": [122, 128]}, "centre's_charge_e": {"intrinsic": 0.7, "Bader": 0.81}, "dipole_moment_D": 2.85, "highest_filled_level_eV": -6.81, "orbital_gap_eV": 6.23, "zero_point_energy_kJ_per_mol": 368.3, "entropy_at_298_K_J_per_mol_K": 422, "strongest_harmonic_infrared_bands_[cm⁻¹,km/mol]": [[604, 67], [628, 80], [674, 66], [2082, 920], [2124, 785]], "atoms_Å": "Fe 0.000 0.000 0.000; C 0.417 1.909 -0.746; C 0.499 1.922 0.659; C -0.777 1.546 1.180; C -1.636 1.314 0.084; C -0.910 1.524 -1.109; H 1.221 2.129 -1.430; H 1.377 2.155 1.240; H -1.037 1.456 2.222; H -2.657 0.976 0.146; H -1.288 1.415 -2.113; C -1.352 -1.510 0.067; H -1.935 -1.422 0.986; H -0.910 -2.508 0.045; H -2.022 -1.420 -0.789; C 0.855 -0.870 1.240; O 1.394 -1.444 2.067; C 0.744 -0.882 -1.301; O 1.210 -1.466 -2.165"}}, {"species": "FeCpMe(CO)", "name": "carbonyl(cyclopentadienyl)(methyl)iron", "formula": "C7H8FeO", "spin": "triplet", "⟨S²⟩_in_ωB97M-V": 2.052, "spins_tried": ["singlet", "triplet", "quintet"], "electronic_energies_of_other_low_spins_over_this_one_kJ_per_mol": {"broken-symmetry singlet (a mixture of spins, with ⟨S²⟩ = 0.85 in ωB97M-V)": {"ωB97M-V": 39.7, "PBE0-D3(BJ)": 39.2, "r²SCAN-D4": 23.2, "ωB97M(2)": 11.0}}, "starts_relaxed": {"by the learned potential": 126, "by DFT, until clearly higher": 7}, "in_PBE0-D3(BJ)": {"bonds_to_the_centre": [{"ligand": "Cp", "count": 1, "binds": "by 5 of its 5 possible donor atoms", "distances_Å": {"Fe–C": [2.131, 2.131, 2.21, 2.21, 2.21]}, "sum_of_those_bonds'_orders": 0.91, "ligand's_intrinsic_charge_e": -0.49}, {"ligand": "Me", "count": 1, "distances_Å": {"Fe–C": 1.974}, "bond_order": 0.72, "relaxed_force_constant_N_per_m": 198, "ligand's_intrinsic_charge_e": -0.36}, {"ligand": "CO", "count": 1, "distances_Å": {"Fe–C": 1.773}, "bond_order": 0.98, "relaxed_force_constant_N_per_m": 277, "ligand's_intrinsic_charge_e": -0.12}], "angles_degrees": {"C–Fe–C": [94], "C–Fe–Cp": [131, 135]}, "centre's_charge_e": {"intrinsic": 0.97, "Bader": 0.94}, "centre's_intrinsic_spin_population": 2.16, "dipole_moment_D": 1.64, "highest_filled_level_eV": -6.35, "orbital_gap_eV": 4.66, "zero_point_energy_kJ_per_mol": 336.8, "entropy_at_298_K_J_per_mol_K": 410, "strongest_harmonic_infrared_bands_[cm⁻¹,km/mol]": [[512, 39], [524, 35], [819, 96], [2098, 1095], [3020, 28]], "atoms_Å": "Fe 0.000 0.000 0.000; C 2.152 -0.206 -0.457; C 1.989 -0.167 0.948; C 1.203 -1.276 1.343; C 0.813 -1.962 0.175; C 1.402 -1.297 -0.945; H 2.706 0.506 -1.048; H 2.409 0.574 1.610; H 0.913 -1.516 2.354; H 0.193 -2.844 0.126; H 1.301 -1.594 -1.977; C -1.631 -0.340 -1.060; H -2.508 -0.356 -0.405; H -1.573 -1.291 -1.593; H -1.781 0.464 -1.787; C -0.586 1.557 0.615; O -0.975 2.557 1.004"}}, {"species": "CO", "name": "carbon monoxide", "formula": "CO", "smiles": "[C-]#[O+]", "spin": "singlet"}], "notes_on_the_results": {"doubts": ["ωB97M-V's reaction energy is 60 kJ/mol below CCSD(T)'s 184 (both electronic), so the main value is unsure.", "The reaction energy by ωB97M(2) lies 100 kJ/mol outside the range of ωB97M-V, PBE0-D3(BJ) and r²SCAN-D4. Either side may be wrong, as where one determinant describes a species badly.", "CCSD(T) is unsure for FeCpMe(CO)2, whose T1 diagnostic is 0.051.", "CCSD(T) is unsure for FeCpMe(CO), whose T1 diagnostic is 0.047."]}, "run_times": ["search over shapes, conformers and spins, with the learned potential OrbMol-v2, 3 runs (2 to 19 atoms): 11 to 373 s each on 4 vCPUs (AMD EPYC, Intel Xeon).", "PBE0-D3(BJ) relaxations and vibrations, in the DFT code, 2 runs (17 to 19 atoms): 659 to 1,925 s each on 8 vCPUs (AMD EPYC).", "single points in four functionals, with PBE0's charges and bond orders, in the DFT code, 3 runs (17 to 19 atoms): 297 to 751 s each on 8 vCPUs (AMD EPYC).", "PBE0-D3(BJ) relaxations and vibrations, in the DFT code (2 atoms): 6 s on 4 vCPUs (AMD EPYC).", "single points in four functionals, with PBE0's charges and bond orders, in the DFT code (2 atoms): 9 s on 4 vCPUs (AMD EPYC).", "CCSD(T) in a triple-zeta basis, and MP2 in a quadruple-zeta one, in the DFT code (19 atoms): 993 s on 32 vCPUs (AMD EPYC).", "CCSD(T) in a triple-zeta basis, and MP2 in a quadruple-zeta one, in the DFT code (17 atoms): 113 s on one H200.", "CCSD(T) in a triple-zeta basis, and MP2 in a quadruple-zeta one, in the DFT code (2 atoms): 3 s on 4 vCPUs (AMD EPYC).", "PBE0-D3(BJ) single points of the two unrelaxed fragments, in the DFT code (17 atoms): 19 s on 8 vCPUs (AMD EPYC)."]}